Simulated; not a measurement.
{"formula": "CrPt2Zn", "space_group": "I4/mmm", "property": "orbital make-up of the electronic states", "method": {"name": "r²SCAN, with Löwdin's projections of the states", "program": "our DFT code", "known_error": "In our tests on 61 crystals, our DFT code and VASP agreed within 0.05 eV on a centre and 1 point on a share nine times in ten, but another choice of orbitals often changes a share by 10 to 60% of itself, and typically moves a centre by 0.1 eV, or by 0.3 for an early metal's d and 0.7 for a metal's p."}, "notes": ["Our DFT code projects the states on free atoms' orbitals, made orthogonal by Löwdin's method, and our own script averages over energy, so counts and shares are approximate.", "A shell's centre is the mean energy of the middle 80% of its filled states, over all its element's atoms, and its marks are the means around their 10% and 90% points. Its count includes its share of the bonds, so a formally empty shell has one too.", "In our tests against measurement (in arXiv:1505.05245 and arXiv:2007.11150), r²SCAN put the d states of Zn and Cd 1.6 to 3.2 eV too high.", "Energies are from the Fermi level, and states are counted down to −12 eV, or −17 for Cr 3d and Zn 3d. A shell may have gaps between its marks, so its centre is a mean and needn't be a level. Weight in a distant band can pull a mark far out, and the centre too.", "Densities of states are of both spins, and are converged to about 5%, except beside narrow peaks and in dips. Those at the Fermi level are averaged over about 0.1 eV, so beside a steep edge they take in its tail.", "The rest of the states lies in shells that aren't named, such as most elements' outer s, or in no orbital, as between the atoms. Most metals' empty p shells aren't projected on, so their neighbours' counts and shares take in part of that weight.", "These states are calculated without spin–orbit coupling, which would split Pt 5d.", "The remaining notes are on the crystal's structure and ground state.", "r²SCAN puts the magnetic metals Cr, Fe and Co too low in energy beside many of their compounds, so one that has been made can seem unstable, most of all where that element is among its competing phases.", "r²SCAN can give a metal moments that are too large, or that the real one lacks, and can choose the wrong order."], "values": {"filled_shells": {"Cr 3d": {"electrons_per_atom": 5.0, "centre_eV": -2.08, "lower_mark_eV": -5.1, "upper_mark_eV": -0.5}, "Pt 5d": {"electrons_per_atom": 9.1, "centre_eV": -3.7, "lower_mark_eV": -6.0, "upper_mark_eV": -1.6}, "Zn 3d": {"electrons_per_atom": 10.0, "centre_eV": -7.39, "lower_mark_eV": -7.6, "upper_mark_eV": -6.2}}, "states_at_the_fermi_level_per_eV_per_atom": 0.54, "mean_states_per_eV_per_atom_in_ranges_from_the_fermi_level": {"−1.5 to 0 eV": 0.75, "−0.3 to 0 eV": 0.39, "0 to 0.3 eV": 0.67, "0 to 1.5 eV": 0.36}, "shares_at_the_fermi_level_percent": {"Cr 3d": 52, "Pt 5d": 36, "the rest": 12}, "states_at_the_fermi_level_per_eV_per_atom_of_its_element": {"Cr 3d": 1.11, "Pt 5d": 0.38, "Zn 3d": 0.008}}, "structure": {"cell": {"a": 3.949, "c": 7.352}, "sites": [["Cr", "2a", 0, 0, 0], ["Pt", "4d", 0, 0.5, 0.25], ["Zn", "2b", 0, 0, 0.5]], "relaxed_in": "r²SCAN", "starting_structure": "a calculated one from the Alexandria database"}, "ground_state": {"method": "r²SCAN", "program": "our DFT code", "energy_above_hull_meV_per_atom": 32, "magnetic_order": "antiferromagnetic"}, "notes_on_the_results": {"notes": ["Within 1.5 eV of the Fermi level the density of states, per eV and atom and averaged over about 0.1 eV, is highest (1.21) at −1.30 eV. Within 1.5 eV of the Fermi level it is lowest (0.11) at +0.65 eV."]}, "run_times": {"this_property": ["Our DFT code, r²SCAN single point with density of states (8 atoms, 405 k-points, 2,601-point k-mesh for the density of states, spin-polarised): 29 s on 16 vCPUs (Intel Xeon)."]}}